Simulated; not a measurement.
{"formula": "NaSrMg2F7", "space_group": "Imma", "property": "electric field gradients and quadrupole couplings", "method": {"name": "r²SCAN", "program": "dft", "known_error": "In our tests on 74 crystals, 83 quadrupole couplings of various elements lay typically 10% from the measured ones, and within 25% four times in five, though small ones can be far off."}, "notes": ["The gradients are for atoms at rest. Vzz is the tensor's principal value of largest size. A coupling is the size of eQVzz/h, for the isotope's tabulated quadrupole moment Q (Stone, IAEA, INDC(NDS)-0833, 2021). A site's number counts its element's sites in the structure's order.", "The remaining notes are on the crystal's structure and ground state.", "The gap of a halide in r²SCAN is typically 25 to 35% too narrow, by our tests."], "caution": "Some of these results are doubtful; see the notes after them.", "values": {"sites": {"Na": {"Vzz_1e21_V_per_m2": -1.91, "asymmetry": 0.19, "Vzz_axis": "towards a neighbouring F", "isotope": "23Na", "quadrupole_coupling_size_MHz": 4.8, "highest_NQR_line_MHz": 2.41}, "Sr": {"Vzz_1e21_V_per_m2": -5.69, "asymmetry": 0.46, "isotope": "87Sr", "quadrupole_coupling_size_MHz": 41.9, "highest_NQR_line_MHz": 6.87}, "Mg1": {"Vzz_1e21_V_per_m2": 0.45, "asymmetry": 0.14, "isotope": "25Mg", "quadrupole_coupling_size_MHz": 2.16, "highest_NQR_line_MHz": 0.646}, "Mg2": {"Vzz_1e21_V_per_m2": 0.92, "asymmetry": 0.13, "isotope": "25Mg", "quadrupole_coupling_size_MHz": 4.41, "highest_NQR_line_MHz": 1.32}, "F1": {"Vzz_1e21_V_per_m2": 0.48, "asymmetry": 0.82}, "F2": {"Vzz_1e21_V_per_m2": 3.21, "asymmetry": 0.28}, "F3": {"Vzz_1e21_V_per_m2": -2.11, "asymmetry": 0.21}, "F4": {"Vzz_1e21_V_per_m2": -2.37, "asymmetry": 0.92}}}, "structure": {"cell": {"a": 7.259, "b": 7.498, "c": 10.353}, "sites": [["Na", "4c", 0.25, 0.25, 0.25], ["Sr", "4a", 0, 0, 0], ["Mg", "4b", 0, 0, 0.5], ["Mg", "4d", 0.25, 0.25, 0.75], ["F", "4e", 0, 0.25, 0.135], ["F", "4e", 0, 0.25, 0.4316], ["F", "4e", 0, 0.25, 0.8286], ["F", "16j", 0.2021, 0.0556, 0.624]], "relaxed_in": "r²SCAN", "starting_structure": "a calculated one from the Materials Project"}, "ground_state": {"method": "r²SCAN", "program": "dft", "energy_above_hull_meV_per_atom": 17, "magnetic_order": "none"}, "notes_on_the_results": {"notes": ["Where the asymmetry is near 1, Vzz's sign and axis say little."]}, "run_times": {"this_property": ["r²SCAN single point with electric field gradients (22 atoms, 5×5×5 k-mesh): 21 s on 4 vCPUs (Intel Xeon)."]}}